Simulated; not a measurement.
{"formula": "Tl4VBr7", "space_group": "C2/m", "property": "refractive index and optical absorption", "method": {"name": "r²SCAN+U+rVV10 by independent particles, moved to HSE06's gap, without excitons, local fields, phonons or spin–orbit coupling", "program": "dft", "known_error": "We have no test on magnets, and in our tests on 54 other crystals with direct gaps over 1.2 eV, it missed the refractive index measured below the gap by 3% on average."}, "notes": ["HSE06 can hold up moments and open a false gap in a compound that is really a metal, as many with one d electron or a mixed valence are.", "The onsets share the error of HSE06's gap. In our tests on 44 magnetic insulators of 3d metals, HSE06 missed the measured gap, mostly an edge of absorption, by 0.7 eV on average, and was usually too wide.", "The remaining notes are on the crystal's structure and ground state.", "In our tests on five chlorides and bromides, the gap in r²SCAN with a U was up to 1.5 eV too narrow.", "r²SCAN+U+rVV10 can choose the wrong magnetic order, or give one to a crystal that really has none."], "caution": "Some of these results are doubtful; see the notes after them.", "values": {"refractive_index_at_long_wavelengths": 2.19, "electronic_permittivity": 4.8, "refractive_index_at_589_nm": 2.3, "refractive_index_at_589_nm_by_polarisation": {"along b": 2.24, "at 32° from a": 2.26, "at 47° from c": 2.39}, "birefringence_at_long_wavelengths": 0.115, "birefringence_at_589_nm": 0.152, "abbe_number": null, "onset_of_direct_absorption_at_1_per_μm_eV": 1.84, "onset_above_band_gap_eV": 0.23, "onset_of_direct_absorption_at_10_per_μm_eV": 4.04, "direct_absorption_at_589_nm_per_μm": 0.93, "efficiency_of_an_ideal_solar_cell_0.5_μm_thick_by_direct_absorption_percent": 21.8}, "structure": {"cell": {"a": 20.586, "b": 5.215, "c": 7.407, "beta": 104.77}, "sites": [["Tl", "4i", 0.3178, 0, 0.7633], ["Tl", "4i", 0.4232, 0, 0.3575], ["V", "2a", 0, 0, 0], ["Br", "2b", 0, 0.5, 0], ["Br", "4i", 0.0669, 0, 0.3372], ["Br", "4i", 0.1099, 0, 0.9062], ["Br", "4i", 0.2749, 0, 0.3109]], "relaxed_in": "r²SCAN+U+rVV10 (U = 1 eV on V)", "starting_structure": "a calculated one from the Alexandria database"}, "ground_state": {"method": "r²SCAN+U+rVV10", "program": "dft", "energy_above_hull_meV_per_atom": 39, "magnetic_order": "antiferromagnetic"}, "notes_on_the_results": {"notes": ["Every transition is moved up by 0.81 eV, which makes the least direct gap 1.61 eV, as in HSE06. That is also its band gap.", "The transition across r²SCAN+U+rVV10's least direct gap is weak: its Kane energy 2|p|²/m is 0.04 eV, as a mean over polarisations. No transition at that point up to 3.0 eV higher has a mean Kane energy of 1 eV.", "Some polarisation reaches 1 per μm at 1.62 eV, and at 2.44 eV all of them do, a spread of 0.82 eV. The first polarisation lies at 5° from a and the last along b, 89° apart. In between, the strongest absorption falls back to 1.8 per μm, at 2.11 eV.", "Up to 9 eV, the mean ε₂, smoothed by 0.1 eV, has peaks of 1.1 at 2.9 eV and 7.9 at 6.1 eV.", "Light of 589 nm lies above the direct gap, so the index there is the real part of a complex one, which we haven't tested and which can change fast with the wavelength. The mean index rises by 0.0432 from 656 to 486 nm, for an Abbe number of 30.0, which doesn't count, since the crystal absorbs at or near those wavelengths.", "Sunlight (AM1.5G) offers 25.3 mA/cm² above the band gap of 1.61 eV, of which a film 500 nm thick on a mirror, with no reflection at its front, absorbs 18.2. With only the radiative loss of a perfect absorber with that gap, a film's efficiency would be 21.8%. That is as uncertain as the absorption near the edge.", "The shift exceeds the gap that it corrects, so the strength of the absorption near the edge is uncertain. Where that absorption is strong, the index is uncertain too, even at long wavelengths. In a magnet one shift for all transitions is crude, and those within an ion's own shell, which colour many such crystals, are missing. If p, d or f levels of Tl form a band edge, spin–orbit coupling mixes them, which can brighten a weak or forbidden transition, though not one that parity forbids, and can shrink the spread between polarisations."]}, "run_times": {"this_property": ["HSE06 single point with band energies (24 atoms, 12 k-points, bands at 7 k-points, spin-polarised): 1.9 min on 32 vCPUs (Intel Xeon).", "r²SCAN+U+rVV10 single point with independent-particle optics (24 atoms, 60 k-points, 257 bands, k·p interpolation between the k-points, spin-polarised): 4.2 min on 16 vCPUs (Intel Xeon).", "r²SCAN+U+rVV10 single point with independent-particle optics (24 atoms, 60 k-points, 1 k-point for the optics, 49 empty bands, spin-polarised): 3.0 min on 16 vCPUs (Intel Xeon).", "Together these used 3.0 vCPU-hours."]}}